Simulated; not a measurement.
{"formula": "MgCdS2", "space_group": "Cm", "property": "band gap under pressure", "method": {"name": "r²SCAN, from cells of slightly less and more volume with the shape and atoms relaxed, at 0 K", "program": "dft", "known_error": "In our tests of r²SCAN on nine mostly stiff crystals without moments, the gap's dE/d ln V was on average 1.0 eV from the measured one and its dE/dP 7 meV per GPa, though a soft crystal's error per GPa can be many times that."}, "notes": ["The remaining notes are on the crystal's structure and ground state.", "The gap in r²SCAN is typically 20 to 30% too narrow, by our tests."], "structure": {"cell": {"a": 13.527, "b": 4.083, "c": 7.053, "beta": 100.11}, "sites": [["Mg", "2a", 0, 0, 0], ["Mg", "2a", 0.2528, 0, 0.754], ["Cd", "2a", 0.5027, 0, 0.5044], ["Cd", "2a", 0.7496, 0, 0.2451], ["S", "2a", 0.0692, 0, 0.7013], ["S", "2a", 0.3116, 0, 0.4454], ["S", "2a", 0.5583, 0, 0.178], ["S", "2a", 0.816, 0, 0.9287]], "relaxed_in": "r²SCAN", "starting_structure": "a calculated one from the Alexandria database"}, "values": {"gap_slope_with_pressure_meV_per_GPa": 55.7, "gap_slope_with_log_volume_eV": -3.34, "least_direct_gap_slope_with_log_volume_eV": -3.34, "hydrostatic_bulk_modulus_GPa": 60.0}, "ground_state": {"method": "r²SCAN", "program": "dft", "energy_above_hull_meV_per_atom": 17, "band_gap_eV": 2.6, "magnetic_order": "none"}, "notes_on_the_results": {"notes": ["With 2% less and more volume (steps of 0.02 in ln V), and the shape and atoms relaxed, the pressure changes by +1.25 and −1.15 GPa, which is a bulk modulus of 60.0 GPa. Each 1% of volume changes a by 0.33%, b by 0.33% and c by 0.34%, and the angles too.", "The r²SCAN gap changes by +67 meV when squeezed and by −67 meV when stretched, so dE/d ln V is −3.34 eV and dE/dP is 55.7 meV per GPa.", "The gap stays direct, so the least direct gap has nearly the same slope."]}, "run_times": {"this_property": ["r²SCAN relaxation in a fixed cell, 7 runs (8 atoms, 225 k-points): from 10 s (1 step) to 29 s (4 steps) on 16 vCPUs, summing to 2.2 min.", "r²SCAN single point with band energies, 3 runs (8 atoms, 60 k-points, bands at 53 k-points): 14 to 16 s each on 4 vCPUs (AMD EPYC), summing to 44 s.", "Together these used 39 vCPU-minutes."]}}